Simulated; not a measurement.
{"formula": "SrRu2GeP", "space_group": "I4mm", "property": "orbital make-up of the electronic states", "method": {"name": "r²SCAN, with Löwdin's projections of the states", "program": "our DFT code", "known_error": "In our tests on 61 crystals, our DFT code and VASP agreed within 0.05 eV on a centre and 1 point on a share nine times in ten, but another choice of orbitals often changes a share by 10 to 60% of itself, and typically moves a centre by 0.1 eV, or by 0.3 for an early metal's d and 0.7 for a metal's p."}, "notes": ["Our DFT code projects the states on free atoms' orbitals, made orthogonal by Löwdin's method, and our own script averages over energy, so counts and shares are approximate.", "A shell's centre is the mean energy of the middle 80% of its filled states, over all its element's atoms, and its marks are the means around their 10% and 90% points. Its count includes its share of the bonds, so a formally empty shell has one too.", "Energies are from the Fermi level, and states are counted down to −12 eV, or −17 for Ge 4s, Ge 4p and P 3p. A shell may have gaps between its marks, so its centre is a mean and needn't be a level. Weight in a distant band can pull a mark far out, and the centre too.", "Densities of states are of both spins, and are converged to about 5%, except beside narrow peaks and in dips. Those at the Fermi level are averaged over about 0.1 eV, so beside a steep edge they take in its tail.", "The rest of the states lies in shells that aren't named, such as most elements' outer s, or in no orbital, as between the atoms. Most metals' empty p shells aren't projected on, so their neighbours' counts and shares take in part of that weight.", "The empty d shell of Sr is projected on for the shares, and not for the counts.", "The d shell of Sr is wide enough to take in part of the neighbours' states, so its weight at the Fermi level can be too high."], "structure": {"cell": {"a": 4.168, "c": 10.617}, "sites": [["Sr", "2a", 0, 0, 0], ["Ru", "4b", 0, 0.5, 0.2417], ["Ge", "2a", 0, 0, 0.36], ["P", "2a", 0, 0, 0.6475]], "relaxed_in": "r²SCAN", "starting_structure": "a calculated one from the Open Quantum Materials Database"}, "values": {"filled_shells": {"Ru 4d": {"electrons_per_atom": 7.6, "centre_eV": -2.47, "lower_mark_eV": -5.3, "upper_mark_eV": -0.7}, "Ge 4s": {"electrons_per_atom": 1.5, "centre_eV": -8.96, "lower_mark_eV": -9.6, "upper_mark_eV": -4.2}, "Ge 4p": {"electrons_per_atom": 2.9, "centre_eV": -3.24, "lower_mark_eV": -5.2, "upper_mark_eV": -1.2}, "P 3p": {"electrons_per_atom": 3.5, "centre_eV": -4.45, "lower_mark_eV": -5.7, "upper_mark_eV": -1.9}}, "states_at_the_fermi_level_per_eV_per_atom": 0.42, "mean_states_per_eV_per_atom_in_ranges_from_the_fermi_level": {"−1.5 to 0 eV": 0.81, "−0.3 to 0 eV": 0.57, "0 to 0.3 eV": 0.34, "0 to 1.5 eV": 0.32}, "shares_at_the_fermi_level_percent": {"Ru 4d": 58, "Sr 4d": 12, "Ge 4p": 10, "P 3p": 9, "Ge 4s": 2, "the rest": 8}, "states_at_the_fermi_level_per_eV_per_atom_of_its_element": {"Sr 4d": 0.25, "Ru 4d": 0.61, "Ge 4s": 0.046, "Ge 4p": 0.22, "P 3p": 0.2}}, "ground_state": {"method": "r²SCAN", "program": "our DFT code", "energy_above_hull_meV_per_atom": 0, "magnetic_order": "none"}, "notes_on_the_results": {"notes": ["Within 1.5 eV of the Fermi level the density of states, per eV and atom and averaged over about 0.1 eV, is highest (1.23) at −1.35 eV. Within 1.5 eV of the Fermi level it is lowest (0.23) at +0.60 eV."]}, "run_times": {"this_property": ["Our DFT code, r²SCAN single point with density of states, 2 runs (5 atoms, 9×9×9 k-mesh, 17×17×17 k-mesh for the density of states): 49 to 56 s each on 4 vCPUs (AMD EPYC).", "Of these, the runs added for the analysis of the shells (methods run: r²SCAN) used 3.7 vCPU-minutes.", "Of these, the runs added for the analysis of the Fermi level (methods run: r²SCAN) used 3.3 vCPU-minutes.", "A calculation may also rest on runs that weren't added for it."]}}